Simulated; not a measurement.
{"material": "amorphous Sn₇₀In₃₀ oxide", "family": "amorphous oxide semiconductors", "design": {"base": "Sn", "second": "In", "second_percent": 30, "third": null, "third_percent": 0, "fourth": null, "fourth_percent": 0}, "nominal_atomic_percent": {"In": 10.53, "O": 64.91, "Sn": 24.56}, "method": "The learned potential PET-MAD-S 1.6 cooled 6 melts of about 98 atoms (starting temperature 3500 to 3900 K) at 78 to 86 K/ps, with its pressure corrected to DFT's, to 45% of their starting temperature, and then to 300 K in a few ps. r²SCAN+rVV10 then relaxed each glass's atoms and volume at 0 K. Springs kept the hot anions from pairing. So fast a quench leaves more disorder than a real glass has, and the composition may really crystallise or unmix. VASP then calculated the cells in r²SCAN+rVV10 at one k-point, without spin. A cell counts as relaxed if no force is over 0.15 eV/Å. A learned potential proposes how the ions follow a strain or a field, and directions in which it slides are pinned. That can leave one cell's modulus a fifth too high. The moduli are Voigt's averages, an upper bound. Neighbours are counted within 1.32 times the cation's usual distance to its three nearest anions, and their means are over the cations. The mean bond length averages each kind of bond's median. The formation energy is from the elements' crystals and molecules, whose runs had their own cutoff and k-meshes, with no correction. The electrons' responses are plain r²SCAN's. ε∞ is from our DFT code, by perturbation theory on a 3×3×3 mesh, with the cells as VASP had relaxed them. The ions' part of κ is VASP's, with Born charges from a finite field at one k-point. The spectrum is VASP's, of independent electrons on a 3×3×3 mesh, with the empty bands raised by HSE06's shift. Tauc's line is fitted where α is 30,000 to 200,000 per cm, and no gap is given where it ends well below the cells' lowest transitions. The index is at 633 nm, from our DFT code's ε∞, with that spectrum's dispersion.", "check_against_measurements": {"summary": "Against measurements on dense films and bulk glasses of oxides and oxynitrides, this method's mean error, and its root-mean-square error in a change, were: density 1% low and 5% (45 cases); Young's modulus 18% low and 21% (29 cases); index 1% high and 3% (34 cases); dielectric constant κ 3% low and 37% (76 cases); Tauc gap 13% low and 23% (31 cases, and 1 with no value). Over amorphous materials of all sorts, they were 1% high and 2% for 50 bond lengths, and 1% high and 13% for 53 coordination numbers. No formation energy or thermal conductivity was compared. Those cases had ε∞ from VASP's finite field at one k-point, so the index and κ with our DFT code's ε∞ haven't been compared with measurements.", "properties": {"density": {"bar": "met", "least_change_taken_as_resolved": "12%"}, "Young's modulus": {"bar": "missed, with an error in a change of 21% (23% among films), against a bar of 11% and 64% for predicting no change", "least_change_taken_as_resolved": "26%"}, "refractive index": {"bar": "missed, with an error in a change of 4.1% among films, against a bar of 3.5% and 19% for predicting no change", "least_change_taken_as_resolved": "7%"}, "dielectric constant κ": {"bar": "missed, with an error in a change of 37% (45% among films), against a bar of 15% and 90% for predicting no change", "least_change_taken_as_resolved": "57%"}, "mean bond length": {"bar": "missed, with an error in a change of 2.7% among films, against a bar of 2% and 22% for predicting no change", "least_change_taken_as_resolved": "4%"}, "mean coordination number": {"bar": "missed, with an error in a change of 13% (15% among films), against a bar of 10% and 69% for predicting no change", "least_change_taken_as_resolved": "17%"}}}, "density_g_per_cm3": {"mean": 6.598, "standard_error": 0.049, "cells": 6}, "youngs_modulus_gpa": {"mean": 122.315, "standard_error": 4.048, "cells": 6}, "refractive_index": {"mean": 2.155, "standard_error": 0.009, "cells": 4}, "static_dielectric_constant": {"mean": 14.97, "standard_error": 0.329, "cells": 4}, "mean_coordination": {"mean": 5.758, "standard_error": 0.056, "cells": 6}, "mean_bond_length_angstrom": {"mean": 2.09, "standard_error": 0.003, "cells": 6}, "formation_energy_ev_per_atom": {"mean": -1.746, "standard_error": 0.005, "cells": 6}, "reuss_lower_bound_on_youngs_modulus_gpa": 113.41, "neighbours": {"In": {"O": {"number": 5.613, "median_distance_angstrom": 2.155}}, "O": {"In": {"number": 0.909, "median_distance_angstrom": 2.155}, "Sn": {"number": 2.204, "median_distance_angstrom": 2.063}}, "Sn": {"O": {"number": 5.821, "median_distance_angstrom": 2.063}}}, "notes_on_the_results": {"remarks": ["HSE06's highest filled and lowest empty levels at Γ, which may be a defect's, lie 2.28, 2.16, 2.14, 2.18 eV apart in the cells. It puts the six levels on each side of the gap 1.13 eV further apart, on average, than r²SCAN does.", "No Tauc gap is given, since the fitted line ends below the cells' lowest transitions.", "The cells' own indices are 2.147, 2.141, 2.149, 2.181, and those cells' mean density is 6.611 g/cm³."]}, "run_times": ["r²SCAN response to a field in our DFT code, 4 runs (97 atoms): 25 to 35 s each on one H100."]}